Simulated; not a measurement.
{"formula": "Y2Ni3RuGe4", "space_group": "P-4m2", "property": "plasma frequency and Fermi velocity", "method": {"name": "r²SCAN", "program": "The DFT code and BoltzTraP2 26.3.1", "known_error": "In our tests on 28 metals, its plasma frequencies missed the measured ones by 13% in the median and were mostly too high, most of all in the magnets Fe and FeSn, at 1.7 and 2.6 times the measured."}, "notes": ["BoltzTraP2 interpolated the bands from 780 irreducible k-points. The sums over the Fermi surface are at 300 K, without spin–orbit coupling. The plasma frequency is Drude's, unscreened. All electrons are taken to have one mean free path λ, which isn't calculated. Correlations that make electrons heavier are left out."], "values": {"plasma_frequency_eV": 3.85, "rms_fermi_velocity_1e5_m_per_s": 5.14, "resistivity_times_mean_free_path_1e-16_ohm_m2": 17.7, "lowest_plasma_frequency_eV": 1.97, "highest_plasma_frequency_eV": 4.5, "resistivity_times_mean_free_path_along_best_axis_1e-16_ohm_m2": 13.0, "resistivity_times_mean_free_path_along_worst_axis_1e-16_ohm_m2": 64.4}, "structure": {"cell": {"a": 4.046, "c": 9.831}, "sites": [["Y", "2g", 0, 0.5, 0.258], ["Ni", "1a", 0, 0, 0], ["Ni", "2g", 0, 0.5, 0.6249], ["Ru", "1b", 0.5, 0.5, 0], ["Ge", "1c", 0.5, 0.5, 0.5], ["Ge", "1d", 0, 0, 0.5], ["Ge", "2g", 0, 0.5, 0.8634]], "relaxed_in": "r²SCAN", "starting_structure": "a calculated one from the Alexandria database"}, "ground_state": {"method": "r²SCAN", "program": "dft", "energy_above_hull_meV_per_atom": 0, "magnetic_order": "none"}, "notes_on_the_results": {"notes": ["The plasma frequency is 4.50 eV in the ab plane and 1.97 along c, with a root mean square of 3.85. On their own k-mesh, these sums have 0.35 states per eV and atom at the Fermi level.", "The resistivity times λ is 13.0 × 10⁻¹⁶ Ω m² in the ab plane and 64.4 along c, with a harmonic mean of 17.7."]}, "run_times": {"this_property": ["r²SCAN single point with band energies (10 atoms, 294 k-points, bands at 56 k-points): 27 s on 4 vCPUs (AMD EPYC).", "r²SCAN single point with band energies, 6 runs (10 atoms, 294 k-points): from 12 s (bands at 135 k-points) to 26 s (bands at 780 k-points) on 16 vCPUs (AMD EPYC), summing to 2.2 min.", "BoltzTraP2, band interpolation and Boltzmann transport, 4 runs (10 atoms, 6 bands): from 3 s (56 irreducible k-points) to 8 s (780 irreducible k-points) on 4 vCPUs, summing to 18 s.", "Together these used 38 vCPU-minutes."]}}